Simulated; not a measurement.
{"material": "amorphous SiO₂/largely crystalline HfO₂ with an oxide layer of 75% Ca and 25% V", "family": "dipole layers between amorphous silica and largely crystalline hafnia", "design": {"dopant": "Ca", "codopant": "V", "share": 25}, "added_cations_1e14_per_cm2": {"Ca": 5.44, "V": 1.81}, "method": "Learned potentials made this structure. NEP89 quenched the two films, and PET-MAD relaxed them, and then, with every mass set to 25 u, melted the middle of the stack at 5000 K, held it at 3200 K for 4.5 ps, cooled it to 1400 K in 9 ps and then to 100 K, and relaxed it. r²SCAN at 500 eV (PAW, Γ point, dipole correction) then relaxed it for up to 12 steps, towards 0.12 eV/Å. Atoms tagged 0 stayed where the potentials put them, and those tagged 2 moved as one body. The undoped stacks' and crystalline oxides' values were calculated beforehand in the DFT code, with the same PAW files. A threshold shift is the vacuum step of a blank, which is the same stack with a layer of HfO₂, less this stack's.", "check_against_measurements": "This method missed its check: for six elements, differences between mean shifts were 0.32 V off, where 0.25 was allowed and predicting no change gives 0.44. That supports a large change's direction, and not its size. The other quantities are unchecked. No measured shift was compared for Ca. No measured shift was compared for V.", "limits": "There is no silicon channel, gate metal or fixed charge, and the layer was put at the interface by hand. The potentials have no explicit long-range electrostatics. PET-MAD's energies favour large dipoles more than r²SCAN's do, so it probably exaggerates differences between layers. The slab's free faces can set its gap. The melt's height is fixed by an assumed volume for each oxide, which the added thickness mostly repeats.", "note": "This is one small glass. Its step scatters from glass to glass by 0.6 to 1.2 V, depending on the layer, so only the mean of many is a prediction. A state's shares are as the DFT code divides it among the atoms, and another division would give other shares.", "zero_of_the_shifts": "The blank only adds HfO₂ to HfO₂, which should shift nothing, yet its vacuum step lies 0.26 ± 0.05 V from that of the stack with no layer, for an unknown cause. So the zero of these shifts is unsure by about that much, and those from the blank were mostly more negative than the measured ones.", "threshold_shift_of_all_cells_V": {"mean": -0.585, "standard_error": 0.078, "cells": 127, "mean_from_the_stack_with_no_layer": -0.326}, "r2SCAN": {"vacuum_step_hafnia_less_silica_eV": -2.25, "slab_gap_eV": 1.547, "highest_filled_state_shares": {"Si": 0.04, "O": 0.94, "Hf": 0.0, "Ca": 0.02, "V": 0.0}, "lowest_empty_state_shares": {"Si": 0.0, "O": 0.22, "Hf": 0.03, "Ca": 0.0, "V": 0.74}, "threshold_shift_V": 0.877, "largest_force_left_eV_per_angstrom": 0.12, "dopants": {"Ca": {"effective_coordination_number": 4.59, "oxygen_bond_angstrom": 2.313, "share_of_its_oxygens_on_Si": 0.52, "share_of_its_oxygens_on_Hf": 0.43}, "V": {"effective_coordination_number": 4.22, "oxygen_bond_angstrom": 1.743, "share_of_its_oxygens_on_Si": 0.22, "share_of_its_oxygens_on_Hf": 0.56}}, "Si_O_Si_bridges": 44, "oxygens_on_one_Si": 9, "O_O_bonds": 0}, "structure_from_the_learned_potentials": {"cell_angstrom": [10.5, 10.5, 29.0], "elements": "Si Si Si O Si O Si O O O O Si Si Si Si O O Si O Si Si O O Si O Si O O Si O O Si O Si O Si Si O Si Si Si O O O O O O O O Si O O O O Si O O O O O O O O O O O O O O O O O O Hf Hf O O O O O O O O O Hf O O O O O O O O Hf O O O Hf O Hf O O Hf O Hf Hf Hf O O O Hf O O Hf Hf O O Hf O O Hf Hf O O O Hf Hf O O Hf Hf O Hf O O O O Hf Hf O O Hf O O Ca V O Ca O O Ca O Ca O O Ca O O O Ca V O O", "tags": "1011110001110111010111011010011010000100011100000101010010010000010101112111121121112221222121112212112211222222221122221121211112112121121212211111111111111111111", "positions_angstrom": [[3.139, 7.098, 11.202], [4.583, 10.281, 6.349], [5.734, 6.081, 11.244], [1.155, 0.176, 11.679], [7.66, 10.149, 12.94], [8.55, 3.923, 10.311], [7.96, 3.932, 8.735], [3.571, 0.845, 5.591], [2.392, 4.998, 7.853], [4.654, 1.662, 14.494], [6.018, 6.911, 9.893], [8.151, 7.37, 12.164], [2.43, 1.911, 6.108], [5.534, 2.062, 13.191], [4.392, 3.346, 10.523], [3.088, 0.665, 10.126], [4.439, 0.126, 7.952], [1.39, 5.273, 13.02], [9.932, 1.533, 7.608], [9.594, 3.548, 11.52], [10.072, 0.31, 11.101], [4.546, 6.88, 12.026], [4.771, 2.489, 9.13], [2.673, 10.13, 11.353], [5.437, 4.563, 10.814], [3.667, 1.329, 8.754], [3.295, 6.342, 9.798], [2.744, 3.464, 5.68], [8.448, 7.494, 6.906], [7.323, 8.799, 12.072], [3.496, 10.339, 12.69], [3.612, 7.319, 6.636], [2.058, 6.402, 12.106], [7.721, 10.218, 6.168], [0.664, 5.128, 5.987], [2.115, 6.365, 8.685], [6.062, 6.389, 8.375], [10.388, 2.152, 11.358], [2.249, 4.91, 6.228], [8.604, 1.15, 8.461], [9.87, 1.815, 6.004], [1.002, 6.29, 14.253], [10.267, 9.274, 10.285], [9.018, 7.104, 10.825], [9.361, 3.34, 5.666], [0.924, 1.578, 5.539], [7.606, 2.42, 8.276], [9.434, 7.773, 8.184], [8.337, 8.736, 5.866], [10.014, 7.792, 9.705], [4.711, 6.505, 7.514], [2.854, 3.646, 10.568], [7.852, 10.403, 7.78], [9.166, 0.096, 12.514], [9.651, 4.77, 6.41], [9.295, 4.494, 7.982], [0.767, 6.738, 9.516], [6.132, 10.405, 5.822], [3.072, 6.178, 5.58], [8.724, 3.462, 12.914], [4.128, 8.732, 6.05], [7.008, 7.414, 7.6], [8.808, 6.131, 6.076], [6.715, 4.896, 8.364], [2.352, 7.602, 7.646], [7.445, 9.786, 14.498], [8.712, 0.802, 5.424], [2.766, 8.612, 10.841], [2.51, 1.845, 7.735], [8.939, 0.812, 9.98], [6.993, 6.194, 12.262], [2.291, 4.089, 13.662], [8.446, 1.611, 23.502], [2.734, 6.962, 19.47], [8.049, 10.261, 19.405], [6.892, 8.57, 19.533], [0.098, 5.053, 16.258], [8.416, 3.362, 21.548], [0.218, 4.632, 12.045], [1.768, 5.151, 19.693], [0.762, 8.597, 23.576], [1.74, 1.562, 19.536], [6.938, 5.137, 19.566], [1.668, 8.88, 19.211], [4.571, 5.099, 22.032], [8.45, 8.604, 23.512], [8.413, 10.35, 21.556], [1.434, 6.831, 17.83], [5.69, 3.353, 21.736], [3.2, 1.604, 23.514], [8.419, 6.861, 21.546], [4.306, 1.643, 19.921], [0.446, 6.856, 21.747], [2.909, 3.42, 19.441], [4.104, 3.204, 17.795], [9.319, 6.78, 17.87], [3.202, 8.594, 23.502], [7.16, 6.852, 23.128], [1.44, 3.388, 17.97], [9.826, 5.108, 22.033], [8.086, 5.183, 15.159], [9.467, 5.114, 19.892], [7.155, 3.357, 23.128], [3.167, 6.833, 21.554], [7.996, 6.851, 19.417], [2.957, 10.393, 19.495], [9.826, 8.602, 22.045], [3.161, 10.356, 21.557], [3.162, 3.344, 21.548], [3.2, 5.09, 23.508], [9.827, 1.605, 22.04], [0.76, 1.605, 23.57], [0.757, 5.105, 23.566], [7.158, 10.354, 23.136], [5.383, 8.636, 17.954], [0.469, 1.024, 17.133], [0.438, 3.355, 21.75], [1.911, 10.351, 23.146], [6.011, 8.6, 23.56], [0.44, 10.352, 21.762], [8.038, 3.405, 19.438], [5.415, 5.098, 18.023], [6.005, 5.104, 23.558], [6.568, 10.413, 17.806], [8.447, 5.112, 23.499], [9.854, 6.585, 15.263], [5.533, 1.613, 18.287], [8.306, 2.333, 15.323], [4.068, 10.487, 17.868], [1.91, 6.847, 23.139], [10.495, 8.453, 18.034], [4.062, 6.893, 18.045], [4.57, 1.604, 22.038], [9.479, 8.521, 19.9], [6.008, 1.61, 23.561], [9.63, 1.479, 19.795], [8.881, 7.264, 13.594], [4.578, 8.598, 22.036], [0.232, 5.108, 18.193], [5.686, 10.354, 21.752], [9.152, 9.94, 17.81], [1.91, 3.351, 23.137], [5.692, 6.849, 21.737], [4.3, 5.001, 19.805], [9.15, 0.091, 15.684], [7.895, 3.622, 14.399], [4.65, 2.423, 11.897], [2.983, 6.859, 16.015], [9.503, 3.282, 18.064], [6.612, 3.334, 17.867], [2.089, 2.355, 12.106], [6.538, 0.85, 12.721], [4.925, 9.954, 14.332], [6.589, 6.849, 17.637], [7.029, 1.592, 19.692], [6.336, 6.701, 15.209], [10.413, 8.394, 15.992], [4.208, 8.674, 19.861], [4.742, 5.294, 16.044], [3.611, 3.436, 15.425], [0.307, 2.008, 18.412], [4.863, 8.359, 15.959], [6.251, 3.442, 13.769]]}, "structure_after_r2SCAN": {"cell_angstrom": [10.5, 10.5, 29.0], "elements": "Si Si Si O Si O Si O O O O Si Si Si Si O O Si O Si Si O O Si O Si O O Si O O Si O Si O Si Si O Si Si Si O O O O O O O O Si O O O O Si O O O O O O O O O O O O O O O O O O Hf Hf O O O O O O O O O Hf O O O O O O O O Hf O O O Hf O Hf O O Hf O Hf Hf Hf O O O Hf O O Hf Hf O O Hf O O Hf Hf O O O Hf Hf O O Hf Hf O Hf O O O O Hf Hf O O Hf O O Ca V O Ca O O Ca O Ca O O Ca O O O Ca V O O", "tags": "1011110001110111010111011010011010000100011100000101010010010000010101112111121121112221222121112212112211222222221122221121211112112121121212211111111111111111111", "positions_angstrom": [[3.036, 7.12, 11.231], [4.583, 10.281, 6.349], [5.596, 6.074, 11.185], [1.05, 0.182, 11.625], [7.396, 10.067, 12.667], [8.419, 3.9, 10.316], [7.96, 3.932, 8.735], [3.571, 0.845, 5.591], [2.392, 4.998, 7.853], [4.662, 1.604, 14.398], [5.924, 6.936, 9.878], [8.004, 7.325, 11.971], [2.43, 1.911, 6.108], [5.409, 1.974, 13.009], [4.289, 3.369, 10.452], [3.014, 0.682, 10.109], [4.439, 0.126, 7.952], [1.172, 5.238, 12.852], [9.932, 1.533, 7.608], [9.486, 3.562, 11.485], [9.946, 0.209, 11.133], [4.444, 6.854, 12.06], [4.771, 2.489, 9.13], [2.584, 10.154, 11.335], [5.336, 4.558, 10.785], [3.667, 1.329, 8.754], [3.254, 6.356, 9.844], [2.744, 3.464, 5.68], [8.448, 7.494, 6.906], [7.222, 8.753, 11.72], [3.379, 10.362, 12.683], [3.612, 7.319, 6.636], [1.968, 6.483, 12.206], [7.721, 10.218, 6.168], [0.664, 5.128, 5.987], [2.115, 6.365, 8.685], [6.062, 6.389, 8.375], [10.159, 2.105, 11.452], [2.249, 4.91, 6.228], [8.604, 1.15, 8.461], [9.87, 1.815, 6.004], [0.612, 6.073, 14.125], [10.149, 9.144, 10.41], [8.897, 6.925, 10.688], [9.361, 3.34, 5.666], [0.924, 1.578, 5.539], [7.606, 2.42, 8.276], [9.434, 7.773, 8.184], [8.337, 8.736, 5.866], [9.959, 7.708, 9.705], [4.711, 6.505, 7.514], [2.768, 3.716, 10.353], [7.852, 10.403, 7.78], [8.987, -0.011, 12.515], [9.651, 4.77, 6.41], [9.295, 4.494, 7.982], [0.764, 6.725, 9.521], [6.132, 10.405, 5.822], [3.072, 6.178, 5.58], [8.784, 3.758, 12.952], [4.128, 8.732, 6.05], [7.008, 7.414, 7.6], [8.808, 6.131, 6.076], [6.715, 4.896, 8.364], [2.352, 7.602, 7.646], [7.036, 9.665, 14.185], [8.712, 0.802, 5.424], [2.694, 8.63, 10.845], [2.51, 1.845, 7.735], [8.919, 0.732, 9.957], [6.843, 6.171, 12.206], [2.052, 4.017, 13.422], [7.734, 1.262, 23.035], [2.069, 6.59, 18.998], [7.366, 9.908, 18.921], [6.242, 8.217, 19.113], [-0.566, 4.585, 15.802], [7.704, 3.012, 21.08], [0.196, 4.645, 11.685], [1.099, 4.785, 19.236], [0.049, 8.248, 23.108], [1.084, 1.252, 19.249], [6.282, 4.801, 19.132], [1.035, 8.516, 18.82], [3.858, 4.75, 21.565], [7.737, 8.254, 23.044], [7.701, 10.001, 21.088], [0.784, 6.462, 17.374], [4.978, 3.003, 21.268], [2.488, 1.254, 23.047], [7.707, 6.512, 21.079], [3.652, 1.284, 19.447], [-0.266, 6.506, 21.279], [2.257, 3.084, 18.992], [3.478, 2.898, 17.372], [8.734, 6.494, 17.334], [2.489, 8.245, 23.035], [6.448, 6.503, 22.661], [0.8, 2.97, 17.539], [9.114, 4.758, 21.566], [7.55, 5.159, 15.035], [8.789, 4.805, 19.396], [6.442, 3.008, 22.661], [2.455, 6.483, 21.087], [7.375, 6.506, 18.909], [2.308, 10.055, 19.004], [9.114, 8.253, 21.578], [2.448, 10.007, 21.09], [2.449, 2.994, 21.081], [2.487, 4.741, 23.041], [9.114, 1.255, 21.573], [0.047, 1.256, 23.103], [0.044, 4.756, 23.099], [6.445, 10.005, 22.669], [4.774, 8.244, 17.553], [-0.004, 0.459, 16.945], [-0.274, 3.005, 21.282], [1.199, 10.001, 22.678], [5.298, 8.251, 23.092], [-0.273, 10.003, 21.295], [7.362, 3.072, 18.968], [4.791, 4.783, 17.592], [5.293, 4.754, 23.09], [5.859, 10.054, 17.362], [7.734, 4.762, 23.032], [9.373, 6.371, 15.053], [4.881, 1.285, 17.811], [8.072, 2.164, 15.069], [3.36, 10.203, 17.349], [1.197, 6.497, 22.672], [9.891, 8.192, 17.634], [3.426, 6.552, 17.599], [3.857, 1.255, 21.571], [8.802, 8.178, 19.447], [5.295, 1.26, 23.094], [8.983, 1.05, 19.373], [8.719, 7.274, 13.394], [3.865, 8.249, 21.568], [-0.406, 4.705, 17.721], [4.973, 10.004, 21.284], [8.442, 9.578, 17.323], [1.198, 3.001, 22.67], [4.98, 6.5, 21.27], [3.62, 4.683, 19.362], [8.923, -0.201, 15.21], [7.737, 3.565, 14.291], [4.396, 2.443, 11.844], [2.434, 6.634, 15.537], [8.895, 2.858, 17.69], [5.984, 3.012, 17.4], [1.879, 2.428, 11.777], [6.385, 0.828, 12.358], [4.705, 9.862, 14.363], [5.974, 6.515, 17.263], [6.374, 1.254, 19.205], [5.678, 6.325, 14.608], [10.035, 8.223, 15.652], [3.549, 8.365, 19.391], [4.187, 4.981, 15.631], [3.145, 3.109, 15.099], [-0.296, 1.584, 18.096], [4.355, 8.012, 15.558], [6.231, 3.347, 13.432]]}, "run_times": ["melt and quench of 2 cells with the learned potential PET-MAD, 64 runs (163 atoms): 2,409 to 5,309 s each on 4 vCPUs (AMD EPYC, Intel Xeon).", "r²SCAN relaxation, 127 runs (163 atoms): 123 to 1,104 s each on 16 vCPUs (AMD EPYC, Intel Xeon).", "HSE06 single point, 4 runs (163 atoms): 705 to 958 s each on 16 vCPUs (AMD EPYC, Intel Xeon)."]}